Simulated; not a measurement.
{"formula": "Mg2Cu4Al3", "space_group": "Cmce", "property": "Bader charges", "method": {"name": "r²SCAN, with Bader's analysis of the density", "program": "our DFT code", "known_error": "In our tests on over 100 crystals, our DFT code's and VASP's mean charges of an element differed by 0.01 e in the median, and by about 0.3 e at most, in perchlorates, where our DFT code's match a calculation with all the electrons."}, "notes": ["Sites are numbered by element in the order of the structure's list, and are given only where an element's atoms differ by 0.05 e or more.", "A Bader charge is not an oxidation state: in a salt it's usually smaller, and in an alloy it also counts how the atoms share the space.", "Our own script averages the atoms' charges, and gives any maximum of the density on a bond between two like atoms of a non-metal or metalloid to those atoms.", "Electrons between the atoms, as in an electride, count as an atom's unless the density has a maximum there."], "structure": {"cell": {"a": 5.272, "b": 15.38, "c": 6.673}, "sites": [["Mg", "8f", 0, 0.0903, 0.3925], ["Cu", "8e", 0.25, 0.4217, 0.25], ["Cu", "8f", 0, 0.1618, 0.0132], ["Al", "4a", 0, 0, 0], ["Al", "8e", 0.25, 0.2566, 0.25]], "relaxed_in": "r²SCAN", "starting_structure": "a calculated one from the Alexandria database"}, "values": {"mean_charges_e": {"Mg": 1.58, "Cu": -1.64, "Al": 1.14}, "charges_of_unlike_sites_e": {"Cu1": -1.33, "Cu2": -1.95, "Al1": 1.05, "Al2": 1.18}, "mean_basin_volumes_Å3": {"Mg": 6.3, "Cu": 22.2, "Al": 11.3}}, "ground_state": {"method": "r²SCAN", "program": "our DFT code", "energy_above_hull_meV_per_atom": 70, "magnetic_order": "none"}, "run_times": {"this_property": ["Our DFT code, r²SCAN single point with Bader charges (18 atoms, 320 k-points): 29 s on 16 vCPUs (Intel Xeon)."]}}